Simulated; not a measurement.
{"formula": "TiV2Co", "space_group": "Immm", "property": "Bader charges", "method": {"name": "r²SCAN, with Bader's analysis of the density", "program": "our DFT code", "known_error": "In our tests on over 100 crystals, our DFT code's and VASP's mean charges of an element differed by 0.01 e in the median, and by about 0.3 e at most, in perchlorates, where our DFT code's match a calculation with all the electrons."}, "notes": ["A Bader charge is not an oxidation state: in a salt it's usually smaller, and in an alloy it also counts how the atoms share the space.", "Our own script averages the atoms' charges, and gives any maximum of the density on a bond between two like atoms of a non-metal or metalloid to those atoms.", "Electrons between the atoms, as in an electride, count as an atom's unless the density has a maximum there.", "The remaining notes are on the crystal's structure and ground state.", "r²SCAN puts the magnetic metals Cr, Fe and Co too low in energy beside many of their compounds, so one that has been made can seem unstable, most of all where that element is among its competing phases.", "r²SCAN can give a metal moments that are too large, or that the real one lacks, and can choose the wrong order."], "values": {"mean_charges_e": {"Ti": 1.15, "V": 0.15, "Co": -1.45}, "mean_basin_volumes_Å3": {"Ti": 10.2, "V": 13.0, "Co": 16.8}}, "structure": {"cell": {"a": 2.979, "b": 4.051, "c": 8.792}, "sites": [["Ti", "2a", 0, 0, 0], ["V", "4j", 0.5, 0, 0.2593], ["Co", "2c", 0.5, 0.5, 0]], "relaxed_in": "r²SCAN", "starting_structure": "a calculated one from the Alexandria database"}, "ground_state": {"method": "r²SCAN", "program": "our DFT code", "energy_above_hull_meV_per_atom": 71, "magnetic_order": "ferromagnetic"}, "run_times": {"this_property": ["Our DFT code, r²SCAN single point with Bader charges (4 atoms, 4,608 k-points, spin-polarised): 55 s on 16 vCPUs (AMD EPYC)."]}}